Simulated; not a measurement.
{"formula": "MgRuF6", "space_group": "P-31c", "property": "magnetic ordering temperature, exchange couplings and magnons", "method": {"name": "r²SCAN fit to collinear orders' energies, with a classical Monte Carlo", "program": "The DFT code and UppASD 6.0.2", "known_error": "On insulators in our tests, it came within a quarter of the measured ordering temperature for 8 of 17, and was mostly too high."}, "notes": ["These values belong to the calculated collinear order, which may well not be the real one, and another order would have others.", "The couplings are from the energies of collinear orders, with the relaxed crystal held. 10 runs were made, in cells of up to 32 atoms. The k-meshes have 48 to 75 points. The order's distortion, which is averaged out of the structure, is left out of these runs too. It lowers the calculated order, so the model can understate that order's stability and its ordering temperature.", "The Curie–Weiss temperature is much rougher than an ordering temperature, and can have the wrong sign where couplings compete.", "With the same couplings, quantum spins S would have mean-field and Curie–Weiss temperatures (S + 1)/S times as large as these classical ones.", "The remaining notes are on the crystal's structure and ground state.", "r²SCAN can choose the wrong magnetic order, or give one to a crystal that really has none."], "caution": "Some of these results are doubtful; see the notes after them.", "values": {"neel_temperature_K": null}, "structure": {"cell": {"a": 4.913, "c": 9.283}, "sites": [["Mg", "2c", "1/3", "2/3", 0.25], ["Ru", "2b", 0, 0, 0], ["F", "12i", 0.0231, 0.327, 0.1226]], "relaxed_in": "r²SCAN", "starting_structure": "a calculated one from the Alexandria database"}, "ground_state": {"method": "r²SCAN", "program": "dft", "energy_above_hull_meV_per_atom": 9, "magnetic_order": "antiferromagnetic"}, "notes_on_the_results": {"notes": ["Those differ slightly, which adds to the error of any difference between the runs, and can by itself fail a check.", "The fit is too poor for any of the figures below to be given as a value. Such a misfit comes from couplings of more than two spins, from orbitals that are filled differently in different orders, or from longer couplings than could be fitted.", "They are fitted to E = −Σ J e·e over pairs of unit vectors, so a positive J favours parallel spins. There are 4 couplings, out to 9.3 Å, which take in those of longer bonds. Of the couplings, 3 are too small to tell from none, and taken as none. The fit has no separate term for 2 bonds within that reach, the shortest at 6.76 Å, so their couplings are either missing or taken in by others. The fit misses the energies by 0.98 meV per spin, where those energies span 2.5 meV per spin. The spins are Ru 2.0 μB, by the orders' net moments.", "The chief couplings in meV, each with the first atom's number of such neighbours: Ru–Ru +0.48 (2 at 9.28 Å).", "All of one atom's couplings add up to: Ru +0.95 meV.", "In the model this order is stable against every small turn, so no spiral, canting or other order lies lower.", "In a classical Monte Carlo (UppASD) it orders at 0.07 K, against 3.7 K in mean field. Its couplings of over a twentieth of the strongest join the spins only into chains. The Monte Carlo's figure then rests on what little holds the order together, and on the shape of the sample that was simulated, so it isn't given as a value. Whether and where the real crystal orders would also depend on quantum fluctuations and on the anisotropy, which is left out. The Curie–Weiss temperature is +3.7 K for these classical spins.", "Magnons, by UppASD's linear spin-wave theory without anisotropy: their band is 1.9 meV wide, and the long waves depend too much on distant couplings to be settled.", "The remaining notes are on the crystal's structure and ground state.", "The crystal lies 9 meV per atom above another structure of this formula, one built by analogy in space group R-3.", "A distortion to a lower symmetry strains the crystal by up to 0.4% and shifts atoms by up to 0.02 Å, which is averaged out in the structure that is given.", "Without a U, the gap in r²SCAN of a compound with moments on an open d shell can be several times too narrow.", "The ground state leaves out spin–orbit coupling, which is strong on Ru, and can change or remove the moments, and with them the order and any gap."]}, "run_times": {"this_property": ["r²SCAN single point, 7 runs (32 atoms, spin-polarised): from 14 s to 42 s (both of those: 54 k-points) on 16 vCPUs (AMD EPYC), summing to 2.7 min.", "r²SCAN single point, 3 runs (32 atoms, 75 k-points, spin-polarised): 19 to 47 s each on 16 vCPUs (AMD EPYC), summing to 89 s.", "UppASD, classical Heisenberg Monte Carlo temperature scan with the model's ground state and spin waves (4 spins and 4 couplings per cell, supercells of some thousands of spins): 29 s on 16 vCPUs (AMD EPYC).", "Together these used 75 vCPU-minutes."]}}